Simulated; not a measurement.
{"formula": "ZrS2", "space_group": "P6_3mc", "property": "piezoelectric response", "method": {"name": "r²SCAN+rVV10, from the Berry phases and stresses of strained cells, the Born charges and the vibrations at Γ, at 0 K, with the response to a field in r²SCAN", "program": "dft", "known_error": "In our tests of r²SCAN on three crystals like wurtzite, d₃₃ was 2 to 20% from the measured one, and a soft crystal's coefficients, or those whose electrons' and atoms' parts largely cancel, can be much further off."}, "notes": ["The coefficients are the independent ones of one domain, in Voigt's notation, with x along a and y in the plane of a and b. e is for a held strain, and d for a free crystal.", "The remaining notes are on the crystal's structure and ground state.", "The gap in r²SCAN+rVV10 is typically 20 to 30% too narrow, by our tests."], "caution": "Some of these results are doubtful; see the notes after them.", "structure": {"cell": {"a": 3.677, "c": 11.854}, "sites": [["Zr", "2b", "1/3", "2/3", 0], ["S", "2a", 0, 0, 0.1216], ["S", "2b", "1/3", "2/3", 0.3785]], "relaxed_in": "r²SCAN+rVV10", "starting_structure": "a calculated one from the Open Quantum Materials Database"}, "values": {"largest_longitudinal_e_C_per_m2": 0.03, "largest_longitudinal_d_pC_per_N": 3.7, "largest_shear_d_pC_per_N": 9.9, "size_of_hydrostatic_d_pC_per_N": 0.7, "largest_longitudinal_g_mV_m_per_N": 16.3, "largest_thickness_coupling_k2_percent": 0.0, "largest_shear_thickness_coupling_k2_percent": 0.2, "largest_clamped_film_e31f_C_per_m2": 0.09, "largest_harvesting_figure_GPa": 0.0, "e_C_per_m2": {"e15": -0.06, "e31": 0.04, "e33": 0.01}, "d_pC_per_N": {"d15": -9.9, "d31": 0.2, "d33": 0.2}, "elastic_constants_GPa": {"C11": 141, "C12": 29.1, "C13": 9.4, "C33": 34.1, "C44": 6.5}}, "ground_state": {"method": "r²SCAN+rVV10", "program": "dft", "energy_above_hull_meV_per_atom": 0, "magnetic_order": "none"}, "notes_on_the_results": {"notes": ["The longitudinal e is largest in size along any direction 57° from c, at −0.03 C/m². Of that, 0.00 comes from the electrons with the atoms held, and −0.03 from the atoms' shifts.", "A plate's most nearly longitudinal thickness vibration has a coupling k² of under 0.1%, however the plate is cut. A shear thickness vibration's k² is up to 0.2%, with the normal along any direction normal to c. Its motion is along (x, y, z) = (0.00, 0.00, 1.00) if the normal lies along x, with an e of 0.06 C/m² in size and a stiffness at zero field of 6.5 GPa. The static permittivity along that normal is 42.2.", "In a film that its substrate holds in the plane, the transverse coefficient e₃₁,f, which is the charge on its faces for a stretch in the plane, is up to 0.09 C/m² in size, with the film's normal along any direction 60° from c. With that normal, e₃₁,f is +0.09 C/m² for a stretch along (x, y, z) = (−0.49, 0.00, 0.87) if the normal lies between x and z, against +0.03 for one across that. Of the +0.09, +0.01 comes from the electrons with the atoms held, and +0.08 from the atoms' shifts, to which the vibration at 162 cm⁻¹ (59% S and 41% Zr, by kinetic energy) gives +0.07. The harvesting figure e₃₁,f²/ε is under 0.1 GPa.", "In size, the largest longitudinal d is 3.7 pC/N, along any direction 55° from c. The largest voltage coefficient g of a plate with electrodes on its faces, which is d over the free crystal's permittivity, both along its normal, is 16.3 mV m/N, along any direction 39° from c. The largest shear coefficient of any cut is 9.9 pC/N in size, with the field along any direction normal to c, and the shear in a plane that contains the field. The hydrostatic coefficient, which is the polarisation that an equal pressure on all sides gives, is 0.7 pC/N in size. For a field along the polar axis, in whichever sense gives the larger result, the least of the three principal strain coefficients is 0.2 pC/N. That is no further from zero than its error of 0.8 pC/N, so its sign isn't settled.", "No total e here reaches 0.1 C/m², and two programs' values can differ by 0.02 C/m², so e and the figures that follow from it are rough."]}, "run_times": {"this_property": ["r²SCAN+rVV10 finite-difference Γ-point phonons with their ground state (6 atoms, 192 k-points): 16 s on 16 vCPUs (AMD EPYC).", "r²SCAN DFPT permittivity and Born charges with their ground state (6 atoms, 192 k-points, 576-point k-mesh for the density and further k-points of its own for the field's response): 50 s on 4 vCPUs (AMD EPYC).", "r²SCAN+rVV10 single point with Berry-phase polarisation, 5 runs (6 atoms, 243 k-points): 17 to 37 s each on 4 vCPUs (AMD EPYC), summing to 2.0 min.", "Together these used 16 vCPU-minutes."]}}